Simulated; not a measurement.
{"formula": "La4RuZn", "space_group": "F-43m", "property": "orbital make-up of the electronic states", "method": {"name": "r²SCAN, with Löwdin's projections of the states", "program": "our DFT code", "known_error": "In our tests on 61 crystals, our DFT code and VASP agreed within 0.05 eV on a centre and 1 point on a share nine times in ten, but another choice of orbitals often changes a share by 10 to 60% of itself, and typically moves a centre by 0.1 eV, or by 0.3 for an early metal's d and 0.7 for a metal's p."}, "notes": ["Our DFT code projects the states on free atoms' orbitals, made orthogonal by Löwdin's method, and our own script averages over energy, so counts and shares are approximate.", "A shell's centre is the mean energy of the middle 80% of its filled states, over all its element's atoms, and its marks are the means around their 10% and 90% points. Its count includes its share of the bonds, so a formally empty shell has one too.", "In our tests against measurement (in arXiv:1505.05245 and arXiv:2007.11150), r²SCAN put the d states of Zn and Cd 1.6 to 3.2 eV too high.", "Energies are from the Fermi level, and states are counted down to −12 eV, or −17 for La 5d and Zn 3d. A shell may have gaps between its marks, so its centre is a mean and needn't be a level. Weight in a distant band can pull a mark far out, and the centre too.", "Densities of states are of both spins, and are converged to about 5%, except beside narrow peaks and in dips. Those at the Fermi level are averaged over about 0.1 eV, so beside a steep edge they take in its tail.", "The rest of the states lies in shells that aren't named, such as most elements' outer s, or in no orbital, as between the atoms. Most metals' empty p shells aren't projected on, so their neighbours' counts and shares take in part of that weight.", "The d shell of La is wide enough to take in part of the neighbours' states, so its weight in the filled states and at the Fermi level can be too high.", "The f shell of La is empty in the free atom, so its count is mixed in from other states, and its weight in the filled states and at the Fermi level depends much on the projection."], "values": {"filled_shells": {"La 5d": {"electrons_per_atom": 2.3, "centre_eV": -1.43, "lower_mark_eV": -3.1, "upper_mark_eV": -0.2}, "La 4f": {"electrons_per_atom": 0.2, "centre_eV": -1.31, "lower_mark_eV": -2.6, "upper_mark_eV": -0.2}, "Ru 4d": {"electrons_per_atom": 7.3, "centre_eV": -2.14, "lower_mark_eV": -2.7, "upper_mark_eV": -1.3}, "Zn 3d": {"electrons_per_atom": 10.0, "centre_eV": -6.86, "lower_mark_eV": -7.1, "upper_mark_eV": -6.7}}, "states_at_the_fermi_level_per_eV_per_atom": 1.0, "mean_states_per_eV_per_atom_in_ranges_from_the_fermi_level": {"−1.5 to 0 eV": 0.88, "−0.3 to 0 eV": 0.88, "0 to 0.3 eV": 0.76, "0 to 1.5 eV": 1.22}, "shares_at_the_fermi_level_percent": {"La 5d": 71, "Ru 4d": 7, "La 4f": 6, "the rest": 16}, "states_at_the_fermi_level_per_eV_per_atom_of_its_element": {"La 5d": 1.07, "La 4f": 0.09, "Ru 4d": 0.42, "Zn 3d": 0.012}}, "structure": {"cell": {"a": 14.014}, "sites": [["La", "16e", 0.0986, 0.0986, 0.0986], ["La", "24f", 0.3093, 0, 0], ["La", "24g", 0.5585, 0.25, 0.25], ["Ru", "16e", 0.8862, 0.8862, 0.8862], ["Zn", "16e", 0.3235, 0.3235, 0.3235]], "relaxed_in": "r²SCAN", "starting_structure": "a calculated one from the Alexandria database"}, "ground_state": {"method": "r²SCAN", "program": "our DFT code", "energy_above_hull_meV_per_atom": 22, "magnetic_order": "none"}, "notes_on_the_results": {"notes": ["Within 1.5 eV of the Fermi level the density of states, per eV and atom and averaged over about 0.1 eV, is highest (1.98) at the upper end of that range. Within 1.5 eV of the Fermi level it is lowest (0.51) at −1.35 eV."]}, "run_times": {"this_property": ["Our DFT code, r²SCAN single point with density of states (24 atoms, 5×5×5 k-mesh, 8×8×8 k-mesh for the density of states): 2.3 min on 16 vCPUs (Intel Xeon)."]}}